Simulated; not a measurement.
{"conductor": "Mo (bcc)", "space_group": "Im-3m (229)", "shape": "a free-standing wire along [100]", "atoms_in_the_bare_cut's_repeat": "Mo6", "nominal_diameter_nm_at_r²SCAN's_lattice": 0.62, "series": ["The wires of Mo (bcc) along [100]"], "about": "The ballistic conductance counts the channels that are open along the current, with the atoms at rest. It's the most that this perfect periodic structure could pass, with ideal contacts, and isn't a resistivity: a real line conducts far less once it's longer than a mean free path, and roughness can scatter its surface's states most.", "method": "Plane-wave PAW DFT in VASP, in r²SCAN, PBEsol, RPBE and PBEsol+SOC, at 450 eV, with the datasets Mo_pv, about 11 Å of vacuum and no dipole correction. The structure is r²SCAN's, and in PBEsol and RPBE it's scaled evenly to that method's own bulk volume, without being relaxed again. PBEsol+SOC adds spin–orbit coupling to PBEsol's converged potential, without further self-consistency. The self-consistent run, which gives the work function, has a Gaussian smearing of 0.06 eV, and k-points that span 60 Å or more. In its fixed potential we took the bands and their slopes at 77 k-points in r²SCAN, on a mesh that is 4 times as fine near the Fermi level. Our own script then continued each level linearly across its cell of that mesh, found the chemical potential at 300 K, and averaged the number of open channels over the electrons' energies. The bulk's values are calculated likewise, along the same direction. The nominal diameter and cross-section are those of a cylinder that holds the conductor's atoms at the bulk's mean volume for an atom. The excess energy is at 0 K, over as much of the bulk crystal as its atoms make. 1 fΩ m² is 10⁻¹⁵ Ω m², and one quantum is 77.5 µS.", "structure_found_by": "Of the round cuts of about this diameter through the crystal, we took the one that breaks the fewest bonds for its girth, by a count of bonds and not by DFT. It keeps r²SCAN's bulk lattice along its axis, in the shortest repeat. PBEsol relaxed all its atoms, both as cut and from a shaken start with no symmetry. The shaken one ended no lower, to within 4 meV, so r²SCAN then relaxed the other. Longer repeats and other packings weren't searched, so it needn't be the lowest form, and a real wire might reconstruct or break up. r²SCAN's relaxation has 0.1 eV of smearing, and k-points that span 40 Å or more. With those it also tried a start with parallel moments and one with mixed signs. No moment of 0.1 μB stayed that lowers the cell by 3 meV, so the final runs start with no spin. r²SCAN was also searched again with its final run's settings, from parallel and mixed moments, and the lowest settled state is taken if it's over 3 meV lower, in that method alone and with no further relaxation.", "tests": "Our sums gave free electrons' exact conductance within 1% in one, two and three dimensions, but they can miscount at a node or a small gap, usually upwards, unless the mesh there is very fine. Several metals' bulk conductances are within about 1% of those that a second code, our DFT code, gave by another method, and CoSi's and CuAl2's within 3%. A finer mesh moved most tested bulks' by at most about 1%. In six wires, of Cu, Ru, Mo, NiAl, CoSi and NbAs, a cutoff of 600 eV, 5 Å more vacuum or denser k-points in the self-consistent run moved r²SCAN's conductance by at most 1.3%, its excess energy by 0.2% and its work function by 0.09 eV (2%). Two other settings matter more. ", "lab_check": "The conductance hasn't been checked against measurements. The work functions missed our check, on 24 clean faces of ten elements, in films of 1.5 nm or more, against Derry, Kern and Worth's recommended values (as arXiv:1902.07811 quotes them). On average r²SCAN's were 0.28 eV (5.9%) off, PBEsol's 0.20 eV (4.2%) and RPBE's 0.41 eV (8.7%), mostly too low, where our mark was 5%. Their changes between faces were 38 to 43% off, against a mark of 35%, though about 89% had the right sign.", "doubts": ["Some of these results are doubtful; see the notes after them."], "results": {"r²SCAN": {"ballistic_conductance_along": {"[100]": {"in_quanta_of_2e2_over_h": 3.48, "per_area_of_the_cross_section_per_fOhm_m2": 0.903, "the_bulk's_per_fOhm_m2": 1.23, "over_the_bulk's": 0.734, "quanta_with_the_chemical_potential_shifted_by_eV": {"-0.2": 6.75, "-0.1": 6.52, "+0.1": 2.14, "+0.2": 2.82}, "conductivity_over_the_bulk's_if_all_states_had_one_lifetime": 0.443}}, "density_of_states_at_the_chemical_potential_per_eV_and_atom_of_the_conductor": 0.799, "the_bulk's_density_of_states": 0.543, "work_function_eV": 3.63, "excess_energy_eV_per_atom": 1.971, "excess_energy_per_nominal_surface_J_m2": 3.1}, "PBEsol": {"lengths_scaled_by": 0.992, "ballistic_conductance_along": {"[100]": {"in_quanta_of_2e2_over_h": 3.88, "per_area_of_the_cross_section_per_fOhm_m2": 1.02, "the_bulk's_per_fOhm_m2": 1.31, "over_the_bulk's": 0.78, "quanta_with_the_chemical_potential_shifted_by_eV": {"-0.2": 7.0, "-0.1": 7.08, "+0.1": 3.15, "+0.2": 4.17}, "conductivity_over_the_bulk's_if_all_states_had_one_lifetime": 0.44}}, "density_of_states_at_the_chemical_potential_per_eV_and_atom_of_the_conductor": 0.984, "the_bulk's_density_of_states": 0.584, "work_function_eV": 3.72, "excess_energy_eV_per_atom": 2.035, "excess_energy_per_nominal_surface_J_m2": 3.25}, "RPBE": {"lengths_scaled_by": 1.0062, "ballistic_conductance_along": {"[100]": {"in_quanta_of_2e2_over_h": 3.45, "per_area_of_the_cross_section_per_fOhm_m2": 0.886, "the_bulk's_per_fOhm_m2": 1.25, "over_the_bulk's": 0.71, "quanta_with_the_chemical_potential_shifted_by_eV": {"-0.2": 6.43, "-0.1": 6.67, "+0.1": 2.88, "+0.2": 4.06}, "conductivity_over_the_bulk's_if_all_states_had_one_lifetime": 0.409}}, "density_of_states_at_the_chemical_potential_per_eV_and_atom_of_the_conductor": 0.947, "the_bulk's_density_of_states": 0.602, "work_function_eV": 3.5, "excess_energy_eV_per_atom": 1.714, "excess_energy_per_nominal_surface_J_m2": 2.66}, "PBEsol+SOC": {"lengths_scaled_by": 0.992, "ballistic_conductance_along": {"[100]": {"in_quanta_of_2e2_over_h": 3.6, "per_area_of_the_cross_section_per_fOhm_m2": 0.95, "the_bulk's_per_fOhm_m2": 1.3, "over_the_bulk's": 0.733, "quanta_with_the_chemical_potential_shifted_by_eV": {"-0.2": 6.31, "-0.1": 5.81, "+0.1": 3.01, "+0.2": 3.73}, "conductivity_over_the_bulk's_if_all_states_had_one_lifetime": 0.375}}, "density_of_states_at_the_chemical_potential_per_eV_and_atom_of_the_conductor": 0.981, "the_bulk's_density_of_states": 0.583}}, "agreement_on_the_conductance_per_area": {"[100]": {"range_across_methods_as_percent_of_their_mean": 15, "it_is": "below the bulk's in every method"}}, "inside_the_wire": {"about": "In r²SCAN. The shares of the conductance along [100] weigh each state by its projections on the atoms' spheres, which favour d orbitals.", "a_bond_joins_atoms_of_the_ideal_cut_within_A": 3.28, "percent_of_the_bulk's_bonds_lost": 43, "mean_change_in_a_bond's_length_percent": -4.3, "widest_distance_across_between_nuclei_A": 4.7, "percent_of_atoms_that_lost_a_bond": 100, "percent_of_the_conductance_on_those": 100}, "structure_in_r²SCAN": {"repeat_A": [[3.1541, 0.0, 0.0]], "currents'_directions": {"[100]": [1.0, 0.0, 0.0]}, "atoms_A": [["Mo", 0.0, 4.0, 5.929], ["Mo", 1.577, 4.0, 7.928], ["Mo", 1.577, 6.196, 6.034], ["Mo", 1.577, 1.804, 6.034], ["Mo", 0.0, 6.196, 7.822], ["Mo", 0.0, 1.804, 7.822]]}, "notes_on_the_results": {"doubts": ["In r²SCAN, PBEsol, RPBE and PBEsol+SOC the conductance changes by over half within 0.1 eV of the chemical potential, so a small error in the levels would move it much."]}, "run_times": ["r²SCAN relaxation of a bulk crystal, in VASP, 2 runs (1 atoms): 13 to 24 s each on 16 vCPUs (AMD EPYC).", "r²SCAN bands of a bulk crystal, in VASP (1 atoms): 185 s on 16 vCPUs (AMD EPYC).", "PBEsol relaxation of a bulk crystal, in VASP, 2 runs (1 atoms): 6 to 12 s each on 16 vCPUs (AMD EPYC).", "PBEsol bands of a bulk crystal, in VASP (1 atoms): 104 s on 16 vCPUs (AMD EPYC).", "RPBE relaxation of a bulk crystal, in VASP, 2 runs (1 atoms): 9 to 10 s each on 16 vCPUs (AMD EPYC).", "RPBE bands of a bulk crystal, in VASP (1 atoms): 79 s on 16 vCPUs (AMD EPYC).", "PBEsol bands with spin–orbit coupling of a bulk crystal, in VASP (1 atoms): 336 s on 16 vCPUs (AMD EPYC).", "PBEsol relaxation of a wire, in VASP, 2 runs (6 atoms): 75 to 102 s each on 16 vCPUs (AMD EPYC).", "r²SCAN relaxation of a wire, in VASP (6 atoms): 141 s on 16 vCPUs (Intel Xeon).", "r²SCAN single point of a wire, in VASP, 4 runs (6 atoms): 157 to 989 s each on 16 vCPUs (AMD EPYC, Intel Xeon).", "r²SCAN bands of a wire, in VASP (6 atoms): 544 s on 16 vCPUs (Intel Xeon).", "r²SCAN single point of a bulk crystal, in VASP (1 atoms): 33 s on 16 vCPUs (AMD EPYC).", "PBEsol bands of a wire, in VASP (6 atoms): 281 s on 16 vCPUs (Intel Xeon).", "PBEsol single point of a bulk crystal, in VASP (1 atoms): 22 s on 16 vCPUs (AMD EPYC).", "RPBE bands of a wire, in VASP (6 atoms): 248 s on 16 vCPUs (Intel Xeon).", "RPBE single point of a bulk crystal, in VASP (1 atoms): 13 s on 16 vCPUs (AMD EPYC).", "PBEsol bands with spin–orbit coupling of a wire, in VASP (6 atoms): 1,048 s on 16 vCPUs (Intel Xeon)."]}